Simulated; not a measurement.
{"formula": "VPd6Cu2", "space_group": "C2/m", "property": "relaxed structure and formation energy", "method": {"name": "r²SCAN", "program": "dft", "known_error": "On magnetic metals in our tests, it missed measured formation enthalpies by 0.08 eV per atom and volumes by 2% on average. Its competing phases and elements may have used any of our builds. Put on one zero, their energies agreed within 0.13 meV per atom in nine of ten, but about one magnetic run in fifty ended in another state."}, "notes": ["A learned potential took the relaxation's first steps, and DFT finished it. No distortion of lower symmetry was looked for, except any that an order of spins or orbitals brings, so the crystal may be unstable against one.", "The hull is built from a list of measured and predicted phases of these elements, in the same method. Most of those were relaxed by a learned potential and then loosely by DFT, which in a few left the potential's cell as it was.", "In our tests the cohesive energies of 22 transition metals missed by 0.4 eV per atom on average, and a compound carries its elements' errors in proportion.", "The states at the Fermi level are averaged over about 0.1 eV.", "A label such as Pd1 counts that element's sites, in the structure's order.", "The formation energy is relative to bcc V, fcc Pd (ferromagnetic in r²SCAN, unlike the real metal; the moments lower that metal by about 10 meV per Pd atom) and fcc Cu.", "Our list of phases has no other structure of this formula, so none was compared.", "r²SCAN can give a metal moments that are too large, or that the real one lacks, and can choose the wrong order."], "values": {"formation_energy_eV_per_atom": -0.162, "energy_above_hull_meV_per_atom": 30, "cohesive_energy_eV_per_atom": 4.28, "band_gap_eV": 0.0, "states_at_fermi_level_per_eV_per_atom": 0.65, "unenhanced_sommerfeld_coefficient_mJ_per_K2_per_mol_of_atoms": 1.52, "density_g_per_cm3": 10.71, "volume_Å3_per_atom": 14.07, "magnetic_order": "antiferromagnetic", "kind_of_order_is_decided_in_this_method": true, "net_moment_μB_per_formula_unit": 0.0, "dimensions_of_bonding": 3, "is_polar": false, "nearest_neighbours_Å": {"V–Pd": 2.53, "Pd–Cu": 2.61}, "neighbours": {"V": "8 Pd (2 at 2.53, 4 at 2.65 and 2 at 2.74 Å) and 4 Cu at 2.79 Å [cuboctahedron]", "Pd1": "1 V at 2.53 Å, 3 Cu (2 at 2.64 and 1 at 2.68 Å) and 8 Pd at 2.69 to 2.93 Å [cuboctahedron]", "Pd2": "3 Cu (1 at 2.65 and 2 at 2.73 Å) and 9 Pd at 2.68 to 2.80 Å [cuboctahedron]", "Pd3": "4 Cu (1 at 2.61, 1 at 2.72 and 2 at 2.73 Å), 3 V (2 at 2.65 and 1 at 2.74 Å) and 5 Pd (2 at 2.72 and 3 at 2.73 Å) [cuboctahedron]", "Cu": "10 Pd at 2.61 to 2.73 Å and 2 V at 2.79 Å [cuboctahedron]"}, "shortest_distances_of_other_pairs_Å": {"V–V": 3.91, "Cu–Cu": 3.91}, "lowest_mixture_of_other_formulas": [{"formula": "PdCu", "space_group": "Pm-3m", "share_of_atoms": 0.444, "formation_energy_eV_per_atom": -0.124, "structure_is_from": "the Materials Project"}, {"formula": "VPd5", "space_group": "Cmmm", "share_of_atoms": 0.333, "formation_energy_eV_per_atom": -0.224, "structure_is_from": "Alexandria"}, {"formula": "VPd3", "space_group": "I4/mmm", "share_of_atoms": 0.222, "formation_energy_eV_per_atom": -0.278, "structure_is_from": "the Materials Project"}], "energy_above_that_mixture_meV_per_atom": 30}, "structure": {"cell": {"a": 8.419, "b": 3.914, "c": 7.992, "beta": 105.91}, "sites": [["V", "2a", 0, 0, 0], ["Pd", "4i", 0.0037, 0, 0.318], ["Pd", "4i", 0.3348, 0, 0.4446], ["Pd", "4i", 0.3381, 0, 0.1039], ["Cu", "4i", 0.3272, 0, 0.7742]], "relaxed_in": "r²SCAN", "before_relaxation": {"source": "a calculated one from the Alexandria database", "space_group": "C2/m", "cell": {"a": 8.501, "b": 3.943, "c": 8.093, "beta": 106.11}, "sites": [["V", "2a", 0, 0, 0], ["Pd", "4i", 0.003, 0, 0.3173], ["Pd", "4i", 0.3348, 0, 0.4444], ["Pd", "4i", 0.3373, 0, 0.1033], ["Cu", "4i", 0.3296, 0, 0.7759]]}}, "run_times": {"relaxation_and_ground_state": ["The learned potential PET-OMat, first guess at the structure, which DFT may not use (9 atoms): 8 s on 4 vCPUs (AMD EPYC).", "r²SCAN single point, 2 runs (9 atoms): 16 s (72 k-points, spin-polarised) and 16 s (384 k-points, light settings) on 4 vCPUs (AMD EPYC).", "r²SCAN single point, 8 runs (spin-polarised): from 11 s (9 atoms, 384 k-points, light settings) to 1.7 min (18 atoms, 378 k-points) on 16 vCPUs (AMD EPYC), summing to 5.3 min.", "r²SCAN relaxation, 2 runs (spin-polarised): 23 s (9 atoms, 300 k-points, 5 steps) and 78 s (18 atoms, 168 k-points, 4 steps) on 16 vCPUs (AMD EPYC).", "r²SCAN single point with band energies, 2 runs (18 atoms, 378 k-points, bands at 233 k-points, spin-polarised): 2.3 to 2.5 min each on 16 vCPUs (AMD EPYC).", "Together these used 3.2 vCPU-hours."]}}